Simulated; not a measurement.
{"formula": "KAsO2", "space_group": "Pbcm", "property": "dielectric response", "method": {"name": "r²SCAN perturbation theory, at 0 K", "program": "dft", "known_error": "In our tests against measurements, in r²SCAN, electronic permittivities of main-group and closed-shell compounds were typically 4% too high (65 crystals), and static ones under 20 were 4% off (85, mostly measured at room temperature)."}, "notes": ["The indices and the reflectance, at normal incidence, hold well below the gap and above the vibrations, and the polarisability is by Clausius and Mossotti's relation. A single permittivity is a mean over directions, and the single index and the reflectance follow from the mean electronic permittivity. The principal indices are listed lowest first, and the birefringence is their spread.", "Tensors have x along a and y in the plane of a and b, and a Born tensor is that of the atom at its site's listed position, with a row for each direction of the field. An element's sites are numbered in the structure's order.", "The listed frequencies are harmonic, at Γ and transverse, with each degenerate set given once. Stability away from Γ wasn't calculated.", "The remaining notes are on the crystal's structure and ground state.", "The gap in r²SCAN is typically 20 to 30% too narrow, by our tests."], "values": {"static_permittivity": 6.63, "electronic_permittivity": 3.0, "ionic_permittivity": 3.62, "refractive_index": 1.73, "principal_refractive_indices": [1.628, 1.753, 1.814], "birefringence": 0.186, "reflectance_below_the_gap": 0.072, "electronic_polarisability_Å3_per_formula_unit": 6.89, "static_permittivity_tensor": [[4.86, 0, 0], [0, 6.71, 0], [0, 0, 8.32]], "electronic_permittivity_tensor": [[2.65, 0, 0], [0, 3.07, 0], [0, 0, 3.29]], "born_charges_e": [{"site": "K", "mean": 1.21, "tensor": [[1.25, 0.04, 0], [-0.06, 1.24, 0], [0, 0, 1.15]]}, {"site": "As", "mean": 2.33, "tensor": [[1.31, 0.07, 0], [-0.26, 2.57, 0], [0, 0, 3.1]]}, {"site": "O1", "mean": -1.92, "tensor": [[-1.09, 0, 0], [0, -1.67, 1.19], [0, 1.49, -3.0]]}, {"site": "O2", "mean": -1.62, "tensor": [[-1.47, -0.31, 0], [-0.86, -2.15, 0], [0, 0, -1.24]]}], "infrared_active_frequencies_cm-1": [58, 83, 99, 133, 145, 148, 159, 173, 270, 293, 298, 337, 514, 548, 664, 828, 846], "permittivity_that_each_adds": [0.13, 0.05, 0.06, 0.55, 0.15, 0.24, 0.02, 0.35, 0.07, 0.22, 0.88, 0.01, 0.51, 0.08, 0.24, 0.04, 0.03], "other_optical_frequencies_cm-1": [42, 47, 76, 84, 89, 118, 120, 137, 143, 145, 146, 156, 158, 159, 160, 260, 264, 271, 296, 298, 344, 466, 470, 515, 560, 679, 833, 838], "highest_polar_longitudinal_frequency_cm-1": 860}, "structure": {"cell": {"a": 7.189, "b": 7.434, "c": 5.393}, "sites": [["K", "4d", 0.1351, 0.0947, 0.25], ["As", "4d", 0.3535, 0.6245, 0.25], ["O", "4c", 0.765, 0.25, 0], ["O", "4d", 0.2133, 0.4423, 0.25]], "relaxed_in": "r²SCAN", "starting_structure": "a measured one from the Crystallography Open Database"}, "ground_state": {"method": "r²SCAN", "program": "dft", "energy_above_hull_meV_per_atom": 0, "magnetic_order": "none"}, "notes_on_the_results": {"notes": ["Of the 3.62 that the ions add to the mean permittivity, 0.88 comes from the vibration at 298 cm⁻¹ (kinetic energy 79% O and 19% As), 0.55 from that at 133 cm⁻¹ (72% K and 21% As) and 0.51 from that at 514 cm⁻¹ (95% O). The lowest vibration that adds 0.1 or more is at 58 cm⁻¹ (54% K, 23% As and 23% O), and adds 0.13. The polar vibrations' mean frequency, weighted by what each adds and taken over inverse squares, is 168 cm⁻¹.", "The lowest optical vibration's kinetic energy is 54% As, 26% K and 20% O, and the highest one's 84% O and 16% As.", "The structure's symmetry forbids piezoelectricity."]}, "run_times": {"this_property": ["r²SCAN DFPT Γ-point phonons, permittivity and Born charges with their ground state (16 atoms, 54 k-points, further k-points of its own for the field's response): 38 s on 16 vCPUs (AMD EPYC)."]}}